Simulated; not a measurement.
{"formula": "La2InGa", "space_group": "P4/mmm", "property": "relaxed structure and formation energy", "method": {"name": "r²SCAN", "program": "dft", "known_error": "On alloys and other crystals with few anions or none in our tests, it missed measured formation enthalpies by 0.05 eV per atom and volumes by 1.5% on average. Its competing phases and elements may have used any of our builds. Put on one zero, their energies agreed within 0.13 meV per atom in nine of ten, but about one magnetic run in fifty ended in another state."}, "notes": ["A learned potential took the relaxation's first steps, and DFT finished it. No distortion of lower symmetry was looked for, except any that an order of spins or orbitals brings, so the crystal may be unstable against one.", "The hull is built from a list of measured and predicted phases of these elements, in the same method. Most of those were relaxed by a learned potential and then loosely by DFT, which in a few left the potential's cell as it was.", "The states at the Fermi level are averaged over about 0.1 eV.", "The formation energy is relative to double hcp La, tetragonal In and α-Ga.", "Our list of phases has no other structure of this formula, so none was compared."], "structure": {"cell": {"a": 3.847, "c": 7.807}, "sites": [["La", "2g", 0, 0, 0.2641], ["In", "1c", 0.5, 0.5, 0], ["Ga", "1d", 0.5, 0.5, 0.5]], "relaxed_in": "r²SCAN", "before_relaxation": {"source": "a calculated one from the Alexandria database", "space_group": "P4/mmm", "cell": {"a": 3.838, "c": 7.838}, "sites": [["La", "2g", 0, 0, 0.2651], ["In", "1c", 0.5, 0.5, 0], ["Ga", "1d", 0.5, 0.5, 0.5]]}}, "values": {"formation_energy_eV_per_atom": -0.626, "energy_above_hull_meV_per_atom": 49, "cohesive_energy_eV_per_atom": 3.9, "band_gap_eV": 0.0, "states_at_fermi_level_per_eV_per_atom": 0.53, "unenhanced_sommerfeld_coefficient_mJ_per_K2_per_mol_of_atoms": 1.26, "density_g_per_cm3": 6.65, "volume_Å3_per_atom": 28.88, "magnetic_order": "none", "dimensions_of_bonding": 3, "is_polar": false, "nearest_neighbours_Å": {"La–Ga": 3.28, "La–In": 3.41}, "neighbours": {"La": "4 Ga at 3.28 Å, 4 In at 3.41 Å and 5 La (1 at 3.68 and 4 at 3.85 Å)", "In": "8 La at 3.41 Å", "Ga": "8 La at 3.28 Å [cube]"}, "shortest_distances_of_other_pairs_Å": {"In–In": 3.85, "Ga–Ga": 3.85, "In–Ga": 3.9}, "lowest_mixture_of_other_formulas": [{"formula": "LaGa", "space_group": "Cmcm", "share_of_atoms": 0.5, "formation_energy_eV_per_atom": -0.69, "structure_is_from": "the Materials Project"}, {"formula": "LaIn", "space_group": "I4/mmm", "share_of_atoms": 0.5, "formation_energy_eV_per_atom": -0.66, "structure_is_from": "our own calculations"}], "energy_above_that_mixture_meV_per_atom": 49}, "notes_on_the_results": {"notes": ["No lower state came from starting with parallel spins."]}, "run_times": {"relaxation_and_ground_state": ["The learned potential PET-MAD, first guess at the structure, which DFT may not use (4 atoms): 10 s on 4 vCPUs (Intel Xeon).", "r²SCAN single point, 4 runs (4 atoms): from 6 s (294 k-points, light settings) to 9 s (294 k-points, spin-polarised, light settings) on 4 vCPUs (AMD EPYC), summing to 33 s.", "r²SCAN relaxation (4 atoms, 384 k-points, 4 steps): 11 s on 4 vCPUs (AMD EPYC).", "r²SCAN relaxation (4 atoms, 1,728 k-points, 4 steps): 11 s on 16 vCPUs (AMD EPYC).", "r²SCAN single point with band energies (4 atoms, 384 k-points, bands at 175 k-points): 18 s on 4 vCPUs (AMD EPYC).", "Together these used 7.7 vCPU-minutes."]}}